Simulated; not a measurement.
{"formula": "BaZn3V2O8(OH)2", "space_group": "R-3m", "property": "point defect", "of": {"defect": "H vacancy"}, "method": {"name": "DD-RSH-CAM supercell at one k-point, with the atoms held where r²SCAN left them after a search in PBEsol, and corrected for its size", "program": "VASP 6.6.1, with our DFT code for the band gap and the permittivities, and pydefect 0.10.1 for the correction"}, "notes": ["VASP then ran DD-RSH-CAM on four of the defect's structures and on the perfect cell, with the atoms held. Those are the states that were stable in r²SCAN or might become so, and the hybrid hasn't tested any other charge. The valence-band top is the perfect cell's highest level, moved by r²SCAN's step from its k-point to the true top, and the gap of 6.7 eV is DD-RSH-CAM's by our DFT code. DD-RSH-CAM's share of exact exchange falls from 100% at short range to 26% at long range, which is the inverse of the crystal's electronic permittivity, and is half way between at 0.3 Å. Where a band edge is made of d levels whose shell isn't full, DD-RSH-CAM's gap can be far too wide: by 1 to 3 eV in the monoxides from MnO to NiO (Liu et al., 2020, J. Phys.: Condens. Matter 32, 015502). In our tests it is 0.7 eV too wide in TiO₂, whose shell is empty, and in LiCoO₂, whose cobalt has no moment, it is 6.5 eV where HSE06 gives 4.2.", "The remaining notes are on the crystal's structure and ground state.", "In our tests on thirteen oxides of pentavalent V, the gap in r²SCAN was from 13% narrower than the measured one to 30% wider, and more often wider."], "caution": "Some of these results are doubtful; see the notes after them.", "values": {"stable_charges": null, "transition_levels": null}, "structure": {"cell": {"a": 5.941, "c": 20.941}, "sites": [["Ba", "3a", 0, 0, 0], ["Zn", "9d", 0.5, 0, 0.5], ["V", "6c", 0, 0, 0.4121], ["O", "6c", 0, 0, 0.2102], ["O", "6c", 0, 0, 0.3326], ["O", "18h", 0.1607, 0.8393, 0.562], ["H", "6c", 0, 0, 0.2577]], "relaxed_in": "r²SCAN", "starting_structure": "a measured one from the Crystallography Open Database"}, "ground_state": {"method": "r²SCAN", "program": "our DFT code", "energy_above_hull_meV_per_atom": 0, "magnetic_order": "none"}, "notes_on_the_results": {"notes": ["By its imaginary polar vibration the perfect crystal would distort at 0 K, and these numbers are for the undistorted form.", "Charges from +1 to −1 were calculated, in a supercell of 72 atoms whose images lie 9.8 Å apart. There, at one mean-value k-point, away from Γ, VASP relaxed five defect structures with PBEsol, and then, with r²SCAN, the best at each charge that the defect held. A relaxation stops, often at its first step in the second functional, once it is predicted to gain under 4 meV more in the first or 8 meV in the second, and that gain is counted. One that runs out of steps may have up to 50 meV left. The size correction (after Kumagai and Oba) uses a static permittivity taken as 12 to 54 by axis. In our DFT code's perturbation theory with r²SCAN a polar vibration is imaginary, at 21i cm⁻¹, so the crystal has no static permittivity of its own, and that vibration is taken as real and very soft.", "Its levels in DD-RSH-CAM aren't settled, since at a charge of +1 a carrier has a wide orbital, which in so small a cell gains up to 0.5 eV too much by exchange with itself.", "Counting from the valence-band top, the study from r²SCAN's energies, in HSE06's gap of 4.7 eV, has (0/−1) at 1.18 eV. That puts (0/−1) 3.47 eV below HSE06's conduction-band bottom.", "These further numbers aren't settled. By DD-RSH-CAM's own states, at +1, 0 and −1, (+1/0) lies 0.22 eV above the valence-band top, and (0/−1) lies 2.65 eV above the valence-band top. The energy of so spread a hole depends on the cell. At its one k-point, the perfect crystal's highest filled level lies 0.11 eV below the valence-band top, and the hole gains up to 0.49 eV by exchange with itself."], "on_the_method": {"known_error": "This sort of defect wasn't checked systematically, but donors' levels deeper than 0.1 eV were 0.4 eV from measured ones on average, and anion vacancies' 0.2 eV."}}, "run_times": {"this_property": ["Our DFT code, r²SCAN DFPT permittivity and Born charges with their ground state (18 atoms, 50 k-points, further k-points of its own for the field's response): 11 s on 16 vCPUs (AMD EPYC).", "Our DFT code, RPA@r²SCAN dielectric matrix at one q-point with its ground state (18 atoms, 4 k-points, 890 empty bands, 150 eV screening cutoff): 17 s on 16 vCPUs (AMD EPYC).", "Our DFT code, DD-RSH-CAM single point (18 atoms, 25 k-points): 24 s on 16 vCPUs (AMD EPYC).", "Our DFT code, DD-RSH-CAM's screened stand-in single point with band energies (18 atoms, 25 k-points, bands at 3 k-points): 29 s on 16 vCPUs (AMD EPYC).", "Our DFT code, r²SCAN single point (18 atoms, 50 k-points): 10 s on 4 vCPUs (AMD EPYC).", "Our DFT code, HSE06 single point with band energies (18 atoms, 25 k-points, bands at 3 k-points): 56 s on 16 vCPUs (AMD EPYC).", "Our DFT code, r²SCAN single point with band energies (18 atoms, 108 k-points, bands at 4 k-points): 11 s on 4 vCPUs (AMD EPYC).", "Our DFT code, r²SCAN DFPT Γ-point phonons, permittivity and Born charges with their ground state (18 atoms, 50 k-points, further k-points of its own for the field's response): 32 s on 16 vCPUs (AMD EPYC).", "pydefect, finite-size charge corrections, 10 runs: 2 to 5 s each on 4 vCPUs, summing to 27 s.", "Its runs, timed or not, include those on the perfect crystal, and the semilocal search for the defect's structures."]}}